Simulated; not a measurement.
{"formula": "NiV3O8", "space_group": "C2", "property": "phonon spectrum", "method": {"name": "harmonic phonons by finite displacements in r²SCAN+U", "program": "Our DFT code for the forces and phonopy 4.13 for the interpolation, with our own scripts for the force constants and sums", "known_error": "In our tests of r²SCAN, 11 of 136 crystals with a measured structure had an imaginary mode, and in 7 crystals whose lowest mode was at 20i to 73i cm⁻¹, VASP's lay within 9 cm⁻¹ of it."}, "notes": ["The LO–TO splitting is from Born charges and ε∞ found by perturbation theory in our DFT code with PBEsol+U, on the crystal as relaxed in PBEsol+U, with a U of 6.2 eV on Ni and 2.4 eV on V, so the longitudinal modes and the highest frequency are less sure than the rest.", "The optical frequencies at Γ are without the shift of the longitudinal modes.", "The zone's boundary is listed only where a wave doubles the cell.", "A negative frequency is an imaginary one.", "Wavevectors q are in the reciprocal axes of the conventional cell.", "The remaining notes are on the crystal's structure and ground state.", "In our tests on oxides, the gap in r²SCAN with a U missed measured ones by 0.5 eV on average, and was about as often too wide as too narrow.", "r²SCAN+U can choose the wrong magnetic order, or give one to a crystal that really has none."], "caution": "Some of these results are doubtful; see the notes after them.", "values": {"has_imaginary_modes": null, "highest_frequency_cm-1": 1006, "optical_frequencies_at_gamma_cm-1": [39, 50, 70, 82, 129, 152, 155, 188, 212, 215, 249, 259, 259, 286, 298, 303, 327, 328, 362, 400, 413, 434, 485, 547, 551, 688, 731, 764, 886, 901, 908, 955, 986], "highest_longitudinal_frequency_at_gamma_cm-1": 1000, "frequencies_at_zone_boundary_cm-1": {"q = (1, 0, 0)": [-8, 17, 35, 39, 112, 120, 130, 130, 156, 172, 178, 188, 200, 216, 256, 264, 267, 280, 287, 302, 350, 363, 408, 415, 457, 518, 518, 550, 587, 792, 815, 897, 910, 954, 961, 1006], "q = (1/2, 1/2, 1/2)": [-5, 16, 24, 29, 83, 87, 122, 143, 153, 162, 184, 197, 216, 232, 255, 276, 281, 288, 298, 302, 343, 348, 410, 412, 438, 521, 531, 549, 709, 721, 829, 893, 904, 946, 965, 999], "q = (1/2, 1/2, 0)": [25, 34, 68, 75, 92, 100, 110, 114, 133, 154, 171, 197, 225, 243, 257, 270, 277, 291, 301, 307, 338, 361, 408, 412, 433, 519, 530, 549, 709, 726, 827, 891, 903, 951, 963, 1002], "q = (0, 0, 1/2)": [31, 35, 42, 45, 80, 80, 87, 115, 127, 134, 201, 214, 237, 250, 251, 261, 278, 293, 308, 329, 348, 353, 405, 405, 443, 487, 545, 554, 688, 732, 886, 890, 907, 912, 982, 986], "q = (1, 0, 1/2)": [62, 64, 78, 86, 89, 99, 107, 115, 146, 148, 174, 204, 211, 223, 245, 260, 280, 281, 295, 299, 347, 361, 402, 419, 448, 519, 520, 556, 588, 793, 812, 897, 910, 956, 961, 1004]}, "dispersion_cm-1": {"(ζ, 0, 0)": {"ζ = 0": [0, 0, 0, 39, 50, 70, 82, 129, 152, 156, 188, 214, 215, 249, 259, 263, 286, 299, 303, 327, 328, 367, 400, 416, 434, 486, 547, 557, 688, 763, 832, 886, 901, 955, 984, 986], "ζ = 1/12*": [-13, 5, 18, 41, 51, 70, 83, 130, 151, 156, 187, 208, 220, 248, 261, 263, 286, 298, 304, 326, 329, 367, 401, 416, 434, 486, 547, 557, 687, 764, 832, 886, 902, 955, 982, 987], "ζ = 1/2*": [19, 37, 47, 65, 85, 99, 107, 124, 140, 151, 174, 193, 226, 240, 261, 269, 281, 293, 297, 304, 333, 369, 409, 411, 438, 490, 549, 552, 640, 779, 828, 887, 907, 954, 970, 998], "ζ = 1": [-8, 17, 35, 39, 112, 120, 130, 130, 156, 172, 178, 188, 200, 216, 256, 264, 267, 280, 287, 302, 350, 363, 408, 415, 457, 518, 518, 550, 587, 792, 815, 897, 910, 954, 961, 1006]}, "(0, ζ, 0)": {"ζ = 0": [0, 0, 0, 38, 50, 71, 82, 130, 155, 157, 188, 212, 216, 249, 259, 259, 290, 298, 306, 327, 329, 362, 400, 413, 437, 485, 549, 551, 731, 764, 805, 886, 908, 955, 963, 996], "ζ = 1/2*": [-37, 33, 46, 67, 79, 91, 100, 115, 136, 160, 188, 209, 211, 237, 260, 270, 283, 285, 300, 304, 345, 358, 405, 415, 438, 497, 540, 554, 672, 789, 796, 892, 908, 959, 960, 1000], "ζ = 2/3": [14, 27, 65, 65, 89, 99, 118, 124, 146, 161, 189, 201, 201, 226, 265, 267, 272, 279, 293, 303, 350, 360, 407, 415, 445, 508, 530, 554, 621, 793, 807, 894, 910, 955, 960, 1004], "ζ = 1": [-8, 17, 35, 39, 112, 120, 130, 130, 156, 172, 178, 188, 200, 216, 256, 264, 267, 280, 287, 302, 350, 363, 408, 415, 457, 518, 518, 550, 587, 792, 815, 897, 910, 954, 961, 1006]}, "(0, 0, ζ)": {"ζ = 0": [0, 0, 0, 39, 51, 70, 82, 129, 152, 165, 188, 213, 215, 250, 259, 259, 286, 303, 304, 327, 328, 365, 400, 416, 434, 491, 547, 554, 688, 731, 883, 886, 901, 915, 986, 996], "ζ = 1/12*": [-9, 8, 16, 40, 52, 70, 83, 127, 149, 166, 188, 210, 219, 250, 259, 260, 284, 301, 306, 327, 330, 364, 400, 415, 435, 491, 547, 554, 688, 731, 883, 887, 902, 915, 985, 995], "ζ = 1/4*": [19, 24, 32, 42, 65, 70, 92, 111, 138, 160, 196, 206, 230, 248, 257, 265, 277, 297, 308, 329, 337, 361, 401, 412, 439, 489, 546, 554, 688, 731, 883, 889, 903, 914, 983, 991], "ζ = 1/2": [31, 35, 42, 45, 80, 80, 87, 115, 127, 134, 201, 214, 237, 250, 251, 261, 278, 293, 308, 329, 348, 353, 405, 405, 443, 487, 545, 554, 688, 732, 886, 890, 907, 912, 982, 986]}}, "density_of_states": {"bin_width_cm-1": 100, "percent_of_modes": [15, 16, 20, 9, 9, 7, 2, 3, 6, 10, 1], "percent_imaginary": 1.8}, "mean_frequency_cm-1": null, "zero_point_energy_meV_per_atom": null, "vibrational_entropy_J_per_K_mol_atoms": null, "isochoric_heat_capacity_J_per_K_mol_atoms": null}, "structure": {"cell": {"a": 8.132, "b": 7.558, "c": 7.542, "beta": 92.91}, "sites": [["Ni", "2a", 0, 0, 0], ["V", "2b", 0, 0.6321, 0.5], ["V", "4c", 0.1935, 0.327, 0.2481], ["O", "4c", 0.0666, 0.4998, 0.3257], ["O", "4c", 0.0772, 0.1556, 0.1871], ["O", "4c", 0.1679, 0.7672, 0.5732], ["O", "4c", 0.1999, 0.9001, 0.9188]], "relaxed_in": "r²SCAN+U (U = 2.4 eV on Ni and 1 eV on V)", "starting_structure": "a calculated one from the Alexandria database"}, "ground_state": {"method": "r²SCAN+U", "program": "our DFT code", "energy_above_hull_meV_per_atom": 117, "magnetic_order": "antiferromagnetic"}, "notes_on_the_results": {"notes": ["The force constants are from frozen waves at 6 distinct wavevectors, on a superlattice that is at least 11 Å across. One more wave was calculated, where the interpolation was imaginary. 2 further waves were calculated apart, and the interpolation doesn't use them.", "It isn't settled whether any mode is imaginary. The lowest calculated mode is 8i cm⁻¹ at the zone-boundary point q = (1, 0, 0). That mode's stiffness is within the calculation's noise of zero. It has 60% of its kinetic energy on O, 28% on V and 11% on Ni. O moves furthest.", "The sums over the modes don't count as values, since they need every mode to be real, which is in doubt. With every imaginary mode, which is 1.8% of all, taken as a real one of the same size, the sums over the zone give a mean frequency of 387 cm⁻¹, a zero-point energy of 71.9 meV per atom, and at 298 K an entropy of 23.4 and a heat capacity of 18.3 J/(K·mol of atoms). The lowest gap in the spectrum runs from 371 to 400 cm⁻¹.", "The forces are those of its calculated antiferromagnetic order at 0 K.", "The dispersion's lines are in the reciprocal axes of the conventional cell, and run from Γ up to the wave that doubles the primitive cell. A point with * is interpolated, which is least sure for the lowest branches, and can make a real mode imaginary. At ζ = 0 the longitudinal modes have their shift for that direction. A mode with * that lies below the lowest calculated one may be the interpolation's own error. Here the interpolation may well make the lowest modes too soft.", "The remaining notes are on the crystal's structure and ground state.", "Another structure of this formula, one from the Materials Project in space group Cm, lies 57 meV per atom below the crystal.", "In rougher runs, whose k-points may differ, another magnetic order lies only 2.9 meV per magnetic atom above the one that is given, and has a gap in r²SCAN+U that is about 0.4 eV narrower."]}, "run_times": {"this_property": ["Our DFT code, r²SCAN+U single point, 242 runs (spin-polarised): from 40 s (24 atoms, 128 k-points) to 6.7 min (48 atoms, 72 k-points) on 16 vCPUs, summing to 9.8 h.", "Our DFT code, PBEsol+U single point, 4 runs (24 atoms, spin-polarised): from 13 s (12 k-points, light settings) to 22 s (3×3×3 k-mesh) on 4 vCPUs (AMD EPYC), summing to 71 s.", "Our DFT code, PBEsol+U single point, 2 runs (24 atoms, spin-polarised): 28 s (96 k-points) and 29 s (90 k-points) on 16 vCPUs (AMD EPYC).", "Our DFT code, PBEsol+U search for the lowest filling of the orbitals, 2 runs (24 atoms, spin-polarised, light settings): 18 s (6 k-points) and 99 s (8 k-points) on 4 vCPUs (AMD EPYC).", "Our DFT code, PBEsol+U relaxation, 2 runs (24 atoms, spin-polarised): 22 s (36 k-points, 2 steps) and 36 s (48 k-points, 9 steps) on 16 vCPUs (AMD EPYC).", "Our DFT code, PBEsol+U single point with band energies, 3 runs (24 atoms, 90 k-points, spin-polarised): from 41 s (bands at 11 k-points) to 66 s (bands at 97 k-points) on 16 vCPUs (AMD EPYC), summing to 2.6 min.", "Our DFT code, PBEsol+U DFPT permittivity and Born charges with their ground state (24 atoms, 48 k-points, 6×6×6 k-mesh for the field's response in a reduced basis, spin-polarised): 14 min on 16 vCPUs (AMD EPYC).", "phonopy, phonon spectrum and thermal properties from given force constants (12 atoms): 3 s on 4 vCPUs (AMD EPYC).", "phonopy, phonon density of states from given force constants (12 atoms): 3 s on 4 vCPUs (AMD EPYC).", "phonopy, phonon dispersion from given force constants (12 atoms): 2 s on 4 vCPUs (AMD EPYC).", "Together these used 162 vCPU-hours."]}}